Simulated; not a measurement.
{"formula": "Tl2GaF5", "space_group": "Cmcm", "property": "effective masses", "method": {"name": "r²SCAN without spin–orbit coupling or phonons, as the bare bands' conductivity masses, averaged over each edge's carriers at 300 K", "program": "The DFT code and BoltzTraP2 26.3.1", "known_error": "Without spin–orbit coupling, masses in compounds of Tl, Pb, Bi, Po or At can be far off, and in our tests on two lead chalcogenides were about four times the measured ones or more."}, "notes": ["A carrier's mass is the harmonic mean over directions.", "The distance to the next band is the least at one k-point, among the states within 0.1 eV of the edge.", "Spin–orbit coupling on its heavy atoms can change the masses markedly.", "Coordinates of k are in the reciprocal axes of the conventional cell.", "The remaining notes are on the crystal's structure and ground state.", "Without spin–orbit coupling, the gap in r²SCAN of a halide of Tl or Pb is typically about 10% too narrow.", "With spin–orbit coupling a gap in r²SCAN is usually too narrow, so it needn't be nearer the real one than the gap without."], "values": {"electron_mass_mₑ": 0.79, "electron_masses_by_direction_mₑ": {"along b": 0.58, "along a": 0.82, "along c": 1.2}, "electron_density_of_states_mass_mₑ": 0.82, "effective_density_of_conduction_states_at_300_K_per_cm3": 1.9e+19, "conduction_bottom_at": "zone-boundary point k = (1, 0, 0)", "distance_to_the_next_conduction_band_eV": 0.44, "hole_mass_mₑ": 1.5, "hole_masses_by_direction_mₑ": {"along c": 0.88, "along b": 2.0, "along a": 2.7}, "hole_density_of_states_mass_mₑ": 2.5, "effective_density_of_valence_states_at_300_K_per_cm3": 1e+20, "valence_top_at": "Γ", "distance_to_the_next_valence_band_eV": 0.0}, "structure": {"cell": {"a": 8.872, "b": 8.804, "c": 7.735}, "sites": [["Tl", "8g", 0.2491, 0.2603, 0.25], ["Ga", "4a", 0, 0, 0], ["F", "4c", 0, 0.0317, 0.25], ["F", "8e", 0.211, 0, 0], ["F", "8f", 0, 0.2106, 0.5332]], "relaxed_in": "r²SCAN", "starting_structure": "a guess, made by putting other elements into another crystal's structure, and relaxing or resizing it with learned potentials"}, "ground_state": {"method": "r²SCAN", "program": "dft", "energy_above_hull_meV_per_atom": 12, "magnetic_order": "none"}, "notes_on_the_results": {"notes": ["Two bands meet at the valence top, to within 5 meV."]}, "run_times": {"this_property": ["r²SCAN single point with band energies (16 atoms, 32 k-points, bands at 42 k-points): 19 s on 4 vCPUs (Intel Xeon).", "r²SCAN single point with band energies, 4 runs (16 atoms, 32 k-points): from 17 s (bands at 320 k-points) to 20 s (bands at 248 k-points) on 16 vCPUs (Intel Xeon), summing to 74 s.", "BoltzTraP2, band interpolation and Boltzmann transport (16 atoms, 6 bands, 510 irreducible k-points): 5 s on 4 vCPUs (AMD EPYC).", "Together these used 21 vCPU-minutes."]}}